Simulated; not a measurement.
{"material": "V₂C on H-terminated diamond(111)", "family": "contacts to diamond", "design": {"semiconductor": "diamond", "face": "(111)", "contact": "V2C", "termination": "H"}, "name": "V₂C on H-terminated diamond(111)", "semiconductor": "diamond", "semiconductor_face": "(111)", "contact": "V2C", "contact_structure": "relaxed from COD 1533881", "contact_space_group": "Pbcn", "spin": "none, so any magnetic order is left out", "terminating_element": "H", "segregated_element": null, "method": "Periodic cells of alternating semiconductor and contact, each with two interfaces and its own orientation of the contact, which takes the strain. The learned potential PET-MAD chose each cell's endings and arrangement. Our DFT code then relaxed all but the semiconductor's middle in r²SCAN (PAW, 480 eV). A barrier joins r²SCAN's Fermi level to the bulk's HSE06 band edges through the electrostatic potential in that middle, with spin–orbit coupling in the valence edge. It and the interface energy are means of the cell's two interfaces. The interface energy is against the bulk semiconductor and the strained contact, whose strain energy is the learned potential's, at the chemical potentials given, which are in the middle of any range that is left free, and against the pure element for any added atoms. That with no reservoir has each cell at the potentials that favour it least, of those that the two crystals allow. A relaxation has settled once its forces are under 0.12 eV/Å and the next step promises under 0.03 eV, or once they are under 0.35 eV/Å and two steps have gained under 0.03 eV.", "check_against_measurements": {"summary": "This method failed its comparison with measurements on such contacts. Against published hole barriers of 38 contacts on bare or terminated diamond, it was 0.62 eV off (root mean square), and 0.31 eV too high on average. The difference between two contacts or terminations was 0.66 eV off, which ties with the 0.67 eV of predicting none. Compounds and interface energies are unchecked. That comparison came before terminated faces were made to keep their order, and a rerun of most of those cases was no better. The calculated gap is 5.30 eV, against a measured 5.47 (as quoted by Baumann and Nemanich, Journal of Applied Physics 83, 2072, 1998). So these values are this method's, and aren't known to be a real contact's.", "properties": {}}, "notes": ["every interface is clean and at 0 K; the search lets the outer 3 to 4 Å of each crystal mix, which for a reactive metal can take up most or all of the contact, as that may be only 11 Å thick", "the search is short and can miss the lowest arrangement, and the barriers have no image lowering or band bending", "the k-mesh is shifted to leave out the zone's centre, so states at a band's very edge aren't sampled; a negative barrier means that the Fermi level lies in the band, and its size is rough", "VASP supplied the band edges' small steps from the k-mesh to the true extrema, and the spin–orbit shift", "each face has one terminating atom for each of its outer atoms, and the search favoured arrangements that keep that layer on it under the contact"], "electron_barrier_eV": 4.13, "hole_barrier_eV": 1.16, "hse06_band_gap_eV": 5.3, "interface_energy_J_per_m2": 2.45, "interface_energy_with_no_reservoir_J_per_m2": 2.45, "values_are": "means over the cells", "cells_without_a_result": 0, "barrier_standard_error_eV": 0.49, "barrier_standard_error_is": "from these cells' scatter", "chemical_potentials_against_the_elements_eV": {"C": 0.0, "V": -0.9}, "cells": [{"contact_face": "(010)", "contact_strains_percent": [0.7, -3.3], "area_angstrom2": 22.0, "formula": "C82H8V20", "electron_barrier_eV": 3.64, "hole_barrier_eV": 1.66, "interface_energy_J_per_m2": 2.54, "k_mesh": [6, 6, 1], "largest_force_eV_per_angstrom": 0.198, "relaxation_settled": true, "thickest_mixed_layer_angstrom": 0.0, "contact_atoms": 30, "contact_atoms_over_3.6_angstrom_from_the_semiconductors": 26, "structure_from_the_learned_potential": {"lattice_angstrom": [[0.0, 4.361, 0.0], [-5.035, 0.0, 0.0], [-0.017, -0.013, 36.344]], "species": ["V", "V", "C", "C", "V", "V", "V", "V", "C", "H", "H", "H", "H", "C", "C", "C", "C", "C", "C", "C", "C", "C", "C", "C", "C", "C", "C", "C", "C", "C", "C", "C", "C", "C", "C", "C", "C", "C", "C", "C", "C", "C", "C", "C", "C", "C", "C", "C", "C", "C", "C", "C", "C", "C", "C", "C", "C", "C", "C", "C", "C", "C", "C", "C", "C", "C", "C", "C", "C", "C", "C", "C", "C", "C", "C", "C", "C", "C", "C", "C", "C", "C", "C", "C", "C", "H", "H", "H", "H", "C", "V", "V", "V", "V", "C", "C", "V", "V", "V", "V", "C", "C", "V", "V", "V", "V", "C", "C", "V", "V"], "cartesian_positions_angstrom": [[-4.77, 2.853, -14.586], [-1.507, 0.773, -14.585], [-3.138, 3.992, -14.553], [-0.62, 1.814, -13.054], [-2.222, 3.01, -13.008], [-4.053, 0.62, -13.008], [-1.588, 0.683, -11.764], [-4.688, 2.949, -11.765], [-3.139, 1.814, -11.681], [-1.242, 0.721, -9.574], [-0.018, 2.906, -9.574], [-2.524, 2.915, -9.563], [-3.767, 0.736, -9.554], [-3.777, 0.726, -8.457], [-2.516, 2.91, -8.465], [-1.258, 0.727, -8.444], [0.0, 2.909, -8.445], [-5.034, 1.454, -7.972], [-2.518, 1.456, -7.978], [-3.774, 3.634, -7.972], [-1.26, 3.633, -7.969], [-2.516, 1.449, -6.425], [-3.776, 3.632, -6.423], [-1.254, 3.635, -6.418], [-5.036, 1.452, -6.417], [-3.774, 2.179, -5.911], [-2.517, -0.003, -5.907], [0.005, -0.002, -5.9], [-1.26, 2.18, -5.908], [-3.775, 2.179, -4.372], [-2.517, -0.002, -4.367], [-1.255, 2.176, -4.369], [-5.033, -0.001, -4.363], [-3.775, 0.727, -3.853], [0.002, 2.905, -3.853], [-1.257, 0.723, -3.852], [-2.514, 2.904, -3.855], [-3.777, 0.727, -2.313], [0.0, 2.907, -2.313], [-1.259, 0.727, -2.313], [-2.518, 2.907, -2.313], [-2.518, 1.454, -1.799], [-3.777, 3.634, -1.799], [0.0, 1.454, -1.799], [-1.259, 3.634, -1.799], [-2.518, 1.454, -0.257], [-3.777, 3.634, -0.257], [0.0, 1.454, -0.257], [-1.259, 3.634, -0.257], [-1.259, 2.18, 0.257], [-2.518, 4.361, 0.257], [-3.777, 2.18, 0.257], [0.0, 4.361, 0.257], [-1.259, 2.18, 1.799], [-2.518, 4.361, 1.799], [-3.777, 2.18, 1.799], [0.0, 4.361, 1.799], [0.0, 2.907, 2.313], [-1.259, 0.727, 2.313], [-2.518, 2.907, 2.313], [-3.777, 0.727, 2.313], [-0.0, 2.906, 3.85], [-1.259, 0.724, 3.853], [-2.517, 2.906, 3.854], [-3.776, 0.725, 3.855], [-5.037, 1.454, 4.366], [-2.516, 1.453, 4.365], [-3.778, 3.63, 4.361], [-1.257, 3.631, 4.363], [-2.521, 1.455, 5.904], [-5.034, 1.45, 5.906], [-3.774, 3.632, 5.898], [-1.259, 3.629, 5.902], [-3.778, 2.18, 6.418], [-2.517, 4.361, 6.414], [-1.26, 2.176, 6.415], [-5.034, 4.356, 6.412], [-5.04, 4.359, 7.96], [-2.516, 0.001, 7.965], [-1.257, 2.179, 7.965], [-3.778, 2.179, 7.97], [-3.781, 0.722, 8.433], [-2.517, 2.907, 8.436], [0.0, 2.909, 8.448], [-1.259, 0.726, 8.448], [-1.254, 0.734, 9.546], [-5.033, 2.909, 9.546], [-3.754, 0.72, 9.562], [-2.531, 2.914, 9.566], [-0.635, 1.794, 11.702], [-2.185, 2.926, 11.773], [-4.121, 0.664, 11.776], [-1.554, 0.598, 13.022], [-4.752, 2.993, 13.023], [-3.152, 1.795, 13.069], [-0.636, 3.976, 14.564], [-4.04, 0.757, 14.599], [-2.267, 2.834, 14.601], [-1.521, 0.748, 15.948], [-4.786, 2.846, 15.95], [-3.153, 3.976, 16.002], [-0.635, 1.797, 17.45], [-2.271, 2.927, 17.502], [-4.036, 0.668, 17.503], [-1.518, 0.67, 18.856], [-4.789, 2.928, 18.856], [-3.154, 1.798, 18.908], [-0.637, 3.98, 20.356], [-4.04, 0.751, 20.408], [-2.269, 2.848, 20.408]]}, "structure_relaxed_in_r2scan": {"lattice_angstrom": [[0.0, 4.361, 0.0], [-5.035, 0.0, 0.0], [-0.032, -0.005, 36.701]], "species": ["V", "V", "C", "C", "V", "V", "V", "V", "C", "H", "H", "H", "H", "C", "C", "C", "C", "C", "C", "C", "C", "C", "C", "C", "C", "C", "C", "C", "C", "C", "C", "C", "C", "C", "C", "C", "C", "C", "C", "C", "C", "C", "C", "C", "C", "C", "C", "C", "C", "C", "C", "C", "C", "C", "C", "C", "C", "C", "C", "C", "C", "C", "C", "C", "C", "C", "C", "C", "C", "C", "C", "C", "C", "C", "C", "C", "C", "C", "C", "C", "C", "C", "C", "C", "C", "H", "H", "H", "H", "C", "V", "V", "V", "V", "C", "C", "V", "V", "V", "V", "C", "C", "V", "V", "V", "V", "C", "C", "V", "V"], "cartesian_positions_angstrom": [[-4.768, 2.852, -14.824], [-1.476, 0.751, -14.824], [-3.122, 3.982, -14.796], [-0.604, 1.802, -13.302], [-2.213, 2.979, -13.265], [-4.03, 0.624, -13.265], [-1.56, 0.7, -12.01], [-4.683, 2.904, -12.01], [-3.122, 1.801, -11.934], [-1.25, 0.723, -9.553], [-0.004, 2.909, -9.559], [-2.516, 2.896, -9.556], [-3.788, 0.73, -9.557], [-3.778, 0.727, -8.456], [-2.52, 2.909, -8.455], [-1.262, 0.728, -8.439], [-0.002, 2.909, -8.445], [-5.035, 1.454, -7.966], [-2.522, 1.456, -7.966], [-3.778, 3.636, -7.966], [-1.262, 3.634, -7.964], [-2.519, 1.455, -6.42], [-3.778, 3.635, -6.418], [-1.26, 3.633, -6.413], [-5.037, 1.455, -6.414], [-3.777, 2.182, -5.908], [-2.519, 0.003, -5.906], [-0.001, 0.0, -5.908], [-1.262, 2.179, -5.904], [-3.78, 2.18, -4.366], [-2.519, -0.0, -4.362], [-1.256, 2.183, -4.363], [-5.033, 0.0, -4.368], [-3.778, 0.727, -3.851], [0.001, 2.91, -3.851], [-1.256, 0.727, -3.855], [-2.519, 2.905, -3.853], [-3.777, 0.727, -2.313], [0.0, 2.907, -2.313], [-1.259, 0.727, -2.313], [-2.518, 2.907, -2.313], [-2.518, 1.454, -1.799], [-3.777, 3.634, -1.799], [0.0, 1.454, -1.799], [-1.259, 3.634, -1.799], [-2.518, 1.454, -0.257], [-3.777, 3.634, -0.257], [0.0, 1.454, -0.257], [-1.259, 3.634, -0.257], [-1.259, 2.18, 0.257], [-2.518, 4.361, 0.257], [-3.777, 2.18, 0.257], [0.0, 4.361, 0.257], [-1.259, 2.18, 1.799], [-2.518, 4.361, 1.799], [-3.777, 2.18, 1.799], [0.0, 4.361, 1.799], [0.0, 2.907, 2.313], [-1.259, 0.727, 2.313], [-2.518, 2.907, 2.313], [-3.777, 0.727, 2.313], [0.001, 2.908, 3.851], [-1.258, 0.727, 3.851], [-2.517, 2.906, 3.851], [-3.775, 0.724, 3.852], [-5.034, 1.455, 4.363], [-2.517, 1.453, 4.363], [-3.774, 3.63, 4.362], [-1.259, 3.634, 4.362], [-2.516, 1.454, 5.901], [-5.033, 1.454, 5.905], [-3.776, 3.632, 5.901], [-1.257, 3.632, 5.903], [-3.773, 2.178, 6.411], [-2.517, 4.36, 6.409], [-1.258, 2.179, 6.413], [-5.033, 4.361, 6.413], [-5.038, 4.362, 7.96], [-2.513, 0.006, 7.96], [-1.254, 2.18, 7.96], [-3.78, 2.185, 7.961], [-3.779, 0.728, 8.437], [-2.513, 2.91, 8.436], [-0.002, 2.912, 8.449], [-1.255, 0.728, 8.448], [-1.263, 0.72, 9.549], [-5.039, 2.901, 9.55], [-3.775, 0.733, 9.552], [-2.517, 2.915, 9.551], [-0.636, 1.796, 11.833], [-2.195, 2.902, 11.912], [-4.114, 0.69, 11.912], [-1.545, 0.62, 13.164], [-4.763, 2.973, 13.164], [-3.154, 1.796, 13.198], [-0.636, 3.977, 14.693], [-4.026, 0.746, 14.72], [-2.282, 2.846, 14.719], [-1.512, 0.747, 16.07], [-4.796, 2.846, 16.07], [-3.154, 3.977, 16.121], [-0.636, 1.796, 17.572], [-2.276, 2.938, 17.631], [-4.032, 0.655, 17.631], [-1.514, 0.655, 18.962], [-4.793, 2.938, 18.962], [-3.154, 1.796, 19.02], [-0.636, 3.977, 20.473], [-4.029, 0.747, 20.525], [-2.278, 2.846, 20.525]]}}, {"contact_face": "(011)", "contact_strains_percent": [-0.8, -3.3], "area_angstrom2": 32.9, "formula": "C132H12V24", "electron_barrier_eV": 4.62, "hole_barrier_eV": 0.67, "interface_energy_J_per_m2": 2.36, "k_mesh": [6, 4, 1], "largest_force_eV_per_angstrom": 0.303, "relaxation_settled": true, "thickest_mixed_layer_angstrom": 0.0, "contact_atoms": 36, "contact_atoms_over_3.6_angstrom_from_the_semiconductors": 32, "structure_from_the_learned_potential": {"lattice_angstrom": [[0.0, 4.361, 0.0], [-7.553, 0.0, 0.0], [-0.908, -1.576, 36.48]], "species": ["C", "V", "V", "C", "V", "V", "C", "V", "V", "V", "C", "H", "H", "H", "H", "H", "H", "C", "C", "C", "C", "C", "C", "C", "C", "C", "C", "C", "C", "C", "C", "C", "C", "C", "C", "C", "C", "C", "C", "C", "C", "C", "C", "C", "C", "C", "C", "C", "C", "C", "C", "C", "C", "C", "C", "C", "C", "C", "C", "C", "C", "C", "C", "C", "C", "C", "C", "C", "C", "C", "C", "C", "C", "C", "C", "C", "C", "C", "C", "C", "C", "C", "C", "C", "C", "C", "C", "C", "C", "C", "C", "C", "C", "C", "C", "C", "C", "C", "C", "C", "C", "C", "C", "C", "C", "C", "C", "C", "C", "C", "C", "C", "C", "C", "C", "C", "C", "C", "C", "C", "C", "C", "C", "C", "C", "C", "C", "C", "C", "C", "C", "C", "C", "C", "C", "C", "C", "H", "H", "H", "H", "H", "H", "C", "V", "V", "V", "C", "V", "V", "C", "V", "V", "C", "V", "V", "C", "V", "V", "C", "V", "V", "C", "V", "V", "C", "V", "V"], "cartesian_positions_angstrom": [[-7.311, 1.758, -14.879], [-1.378, 2.826, -14.403], [-2.959, 0.55, -14.006], [-4.552, 1.695, -13.833], [-6.16, 2.925, -13.754], [-0.357, 0.756, -13.215], [-1.804, 3.846, -12.626], [-3.646, 2.953, -12.587], [-5.526, 0.764, -12.285], [-7.592, 2.985, -11.868], [-5.55, 3.104, -11.776], [0.01, 2.904, -9.559], [-1.252, 0.727, -9.559], [-2.516, 2.908, -9.561], [-6.286, 0.733, -9.552], [-3.78, 0.729, -9.546], [-5.028, 2.905, -9.542], [-1.256, 0.726, -8.456], [-2.516, 2.904, -8.457], [-7.551, 2.909, -8.437], [-3.774, 0.73, -8.443], [-5.027, 2.908, -8.446], [-6.289, 0.73, -8.446], [-1.262, 3.634, -7.972], [-2.512, 1.454, -7.968], [-6.286, 3.636, -7.97], [0.002, 1.452, -7.97], [-3.769, 3.634, -7.967], [-5.032, 1.456, -7.963], [-2.514, 1.452, -6.419], [-0.001, 1.456, -6.42], [-1.254, 3.637, -6.42], [-6.294, 3.628, -6.421], [-3.774, 3.637, -6.422], [-5.027, 1.451, -6.416], [-1.258, 2.183, -5.908], [-3.771, 2.185, -5.906], [-6.29, 2.176, -5.909], [0.006, 0.002, -5.909], [-2.516, -0.001, -5.908], [-5.036, -0.005, -5.909], [-3.776, 2.185, -4.363], [-1.257, 2.177, -4.364], [0.003, -0.002, -4.366], [-6.29, 2.182, -4.365], [-5.034, 0.005, -4.367], [-2.518, -0.0, -4.366], [-3.775, 0.73, -3.855], [-5.034, 2.914, -3.854], [-1.257, 0.722, -3.855], [-2.514, 2.908, -3.854], [-6.293, 0.728, -3.855], [-7.551, 2.906, -3.854], [-3.777, 0.727, -2.313], [-5.036, 2.907, -2.313], [-1.259, 0.727, -2.313], [-2.518, 2.907, -2.313], [-6.294, 0.727, -2.313], [-7.553, 2.907, -2.313], [-2.518, 1.454, -1.799], [-3.777, 3.634, -1.799], [0.0, 1.454, -1.799], [-1.259, 3.634, -1.799], [-5.036, 1.454, -1.799], [-6.294, 3.634, -1.799], [-2.518, 1.454, -0.257], [-3.777, 3.634, -0.257], [0.0, 1.454, -0.257], [-1.259, 3.634, -0.257], [-5.036, 1.454, -0.257], [-6.294, 3.634, -0.257], [-1.259, 2.18, 0.257], [-2.518, 4.361, 0.257], [-6.294, 2.18, 0.257], [0.0, 4.361, 0.257], [-3.777, 2.18, 0.257], [-5.036, 4.361, 0.257], [-1.259, 2.18, 1.799], [-2.518, 4.361, 1.799], [-6.294, 2.18, 1.799], [0.0, 4.361, 1.799], [-3.777, 2.18, 1.799], [-5.036, 4.361, 1.799], [0.0, 2.907, 2.313], [-1.259, 0.727, 2.313], [-5.036, 2.907, 2.313], [-6.294, 0.727, 2.313], [-2.518, 2.907, 2.313], [-3.777, 0.727, 2.313], [-0.003, 2.91, 3.855], [-1.26, 0.727, 3.854], [-5.037, 2.908, 3.854], [-6.291, 0.726, 3.854], [-2.52, 2.911, 3.855], [-3.774, 0.726, 3.853], [-6.295, 3.633, 4.367], [-1.262, 3.636, 4.372], [-2.518, 1.457, 4.368], [-7.551, 1.454, 4.365], [-3.78, 3.635, 4.37], [-5.033, 1.454, 4.368], [0.0, 1.453, 5.91], [-6.293, 3.634, 5.91], [-1.254, 3.631, 5.914], [-2.518, 1.452, 5.912], [-3.775, 3.63, 5.911], [-5.036, 1.453, 5.912], [-7.55, 0.0, 6.423], [-6.294, 2.181, 6.422], [-1.258, 2.178, 6.424], [-3.776, 2.178, 6.427], [-2.516, -0.002, 6.422], [-5.033, 4.358, 6.421], [-3.779, 2.183, 7.969], [-1.255, 2.178, 7.965], [-7.553, 4.366, 7.964], [-6.298, 2.179, 7.964], [-2.518, 4.358, 7.964], [-5.031, 0.002, 7.964], [-2.515, 2.905, 8.478], [-3.772, 0.728, 8.48], [-1.262, 0.725, 8.477], [-6.291, 0.725, 8.478], [-7.553, 2.913, 8.477], [-5.042, 2.908, 8.479], [-2.52, 2.905, 10.021], [-1.268, 0.725, 10.02], [-3.781, 0.725, 10.027], [-0.005, 2.908, 10.023], [-6.302, 0.73, 10.026], [-5.037, 2.908, 10.027], [-6.299, 3.635, 10.504], [-2.524, 1.454, 10.512], [-0.011, 1.454, 10.504], [-1.266, 3.632, 10.502], [-3.778, 3.632, 10.51], [-5.04, 1.453, 10.508], [-1.26, 3.631, 11.6], [-2.518, 1.458, 11.615], [-0.015, 1.455, 11.61], [-3.778, 3.636, 11.615], [-5.041, 1.457, 11.612], [-6.303, 3.636, 11.624], [-0.81, 3.711, 13.858], [-6.311, 3.596, 13.947], [-0.82, 1.374, 14.363], [-2.71, 3.55, 14.665], [-4.548, 0.093, 14.706], [-5.996, 1.361, 15.295], [-0.195, 3.529, 15.837], [-1.802, 2.295, 15.911], [-3.395, 1.15, 16.087], [-4.977, 3.428, 16.483], [-6.598, 2.362, 16.958], [-0.662, 1.236, 17.16], [-2.322, 3.368, 17.585], [-3.917, 0.146, 17.795], [-5.559, 1.206, 18.169], [-7.067, 3.475, 18.535], [-1.228, 0.147, 18.789], [-2.845, 1.275, 19.047], [-4.417, 3.456, 19.509], [-6.035, 2.327, 19.772], [-0.198, 1.297, 20.027], [-1.703, 3.385, 20.39], [-3.345, 2.326, 20.763], [-4.941, 1.19, 20.976], [-6.599, 3.421, 21.4]]}, "structure_relaxed_in_r2scan": {"lattice_angstrom": [[0.0, 4.361, 0.0], [-7.553, 0.0, 0.0], [-0.894, -1.572, 36.611]], "species": ["C", "V", "V", "C", "V", "V", "C", "V", "V", "V", "C", "H", "H", "H", "H", "H", "H", "C", "C", "C", "C", "C", "C", "C", "C", "C", "C", "C", "C", "C", "C", "C", "C", "C", "C", "C", "C", "C", "C", "C", "C", "C", "C", "C", "C", "C", "C", "C", "C", "C", "C", "C", "C", "C", "C", "C", "C", "C", "C", "C", "C", "C", "C", "C", "C", "C", "C", "C", "C", "C", "C", "C", "C", "C", "C", "C", "C", "C", "C", "C", "C", "C", "C", "C", "C", "C", "C", "C", "C", "C", "C", "C", "C", "C", "C", "C", "C", "C", "C", "C", "C", "C", "C", "C", "C", "C", "C", "C", "C", "C", "C", "C", "C", "C", "C", "C", "C", "C", "C", "C", "C", "C", "C", "C", "C", "C", "C", "C", "C", "C", "C", "C", "C", "C", "C", "C", "C", "H", "H", "H", "H", "H", "H", "C", "V", "V", "V", "C", "V", "V", "C", "V", "V", "C", "V", "V", "C", "V", "V", "C", "V", "V", "C", "V", "V", "C", "V", "V"], "cartesian_positions_angstrom": [[-7.307, 1.775, -14.97], [-1.406, 2.799, -14.467], [-2.989, 0.535, -14.085], [-4.563, 1.714, -13.898], [-6.172, 2.97, -13.847], [-0.379, 0.763, -13.333], [-1.78, 3.855, -12.692], [-3.639, 2.938, -12.652], [-5.514, 0.719, -12.404], [-7.584, 2.997, -11.961], [-5.524, 3.088, -11.865], [0.002, 2.912, -9.556], [-1.255, 0.725, -9.562], [-2.521, 2.909, -9.56], [-6.299, 0.716, -9.552], [-3.781, 0.722, -9.549], [-5.041, 2.905, -9.557], [-1.256, 0.725, -8.457], [-2.519, 2.905, -8.454], [-7.552, 2.906, -8.441], [-3.779, 0.725, -8.446], [-5.034, 2.902, -8.459], [-6.294, 0.72, -8.449], [-1.258, 3.63, -7.97], [-2.52, 1.45, -7.972], [-6.292, 3.627, -7.966], [0.003, 1.454, -7.97], [-3.779, 3.634, -7.965], [-5.036, 1.451, -7.965], [-2.514, 1.452, -6.422], [0.003, 1.449, -6.42], [-1.258, 3.628, -6.418], [-6.292, 3.636, -6.416], [-3.773, 3.634, -6.418], [-5.035, 1.456, -6.42], [-1.254, 2.177, -5.909], [-3.773, 2.179, -5.909], [-6.297, 2.182, -5.907], [-0.001, -0.004, -5.908], [-2.512, -0.002, -5.911], [-5.032, 0.004, -5.908], [-3.775, 2.177, -4.368], [-1.263, 2.177, -4.367], [-0.004, -0.002, -4.364], [-6.297, 2.177, -4.365], [-5.035, -0.002, -4.366], [-2.519, -0.0, -4.37], [-3.776, 0.725, -3.85], [-5.035, 2.903, -3.853], [-1.263, 0.726, -3.85], [-2.52, 2.908, -3.852], [-6.296, 0.724, -3.851], [-7.557, 2.904, -3.854], [-3.777, 0.727, -2.313], [-5.036, 2.907, -2.313], [-1.259, 0.727, -2.313], [-2.518, 2.907, -2.313], [-6.294, 0.727, -2.313], [-7.553, 2.907, -2.313], [-2.518, 1.454, -1.799], [-3.777, 3.634, -1.799], [0.0, 1.454, -1.799], [-1.259, 3.634, -1.799], [-5.036, 1.454, -1.799], [-6.294, 3.634, -1.799], [-2.518, 1.454, -0.257], [-3.777, 3.634, -0.257], [0.0, 1.454, -0.257], [-1.259, 3.634, -0.257], [-5.036, 1.454, -0.257], [-6.294, 3.634, -0.257], [-1.259, 2.18, 0.257], [-2.518, 4.361, 0.257], [-6.294, 2.18, 0.257], [0.0, 4.361, 0.257], [-3.777, 2.18, 0.257], [-5.036, 4.361, 0.257], [-1.259, 2.18, 1.799], [-2.518, 4.361, 1.799], [-6.294, 2.18, 1.799], [0.0, 4.361, 1.799], [-3.777, 2.18, 1.799], [-5.036, 4.361, 1.799], [0.0, 2.907, 2.313], [-1.259, 0.727, 2.313], [-5.036, 2.907, 2.313], [-6.294, 0.727, 2.313], [-2.518, 2.907, 2.313], [-3.777, 0.727, 2.313], [-0.0, 2.908, 3.852], [-1.258, 0.73, 3.853], [-5.034, 2.906, 3.852], [-6.292, 0.728, 3.854], [-2.516, 2.902, 3.852], [-3.777, 0.726, 3.853], [-6.294, 3.634, 4.365], [-1.26, 3.635, 4.363], [-2.519, 1.45, 4.372], [-7.552, 1.455, 4.368], [-3.774, 3.631, 4.365], [-5.034, 1.454, 4.37], [-0.0, 1.459, 5.907], [-6.293, 3.641, 5.905], [-1.258, 3.64, 5.903], [-2.519, 1.456, 5.912], [-3.778, 3.637, 5.905], [-5.038, 1.456, 5.909], [-7.553, 0.005, 6.42], [-6.295, 2.187, 6.418], [-1.26, 2.187, 6.421], [-3.78, 2.184, 6.42], [-2.52, -0.001, 6.421], [-5.035, 4.364, 6.423], [-3.78, 2.177, 7.96], [-1.261, 2.182, 7.963], [-7.557, 4.364, 7.962], [-6.293, 2.18, 7.96], [-2.523, 4.362, 7.962], [-5.039, 0.002, 7.964], [-2.524, 2.906, 8.47], [-3.781, 0.727, 8.477], [-1.264, 0.729, 8.476], [-6.297, 0.728, 8.476], [-7.55, 2.908, 8.47], [-5.034, 2.909, 8.47], [-2.516, 2.907, 10.019], [-1.259, 0.729, 10.023], [-3.778, 0.73, 10.027], [-0.004, 2.914, 10.021], [-6.293, 0.73, 10.028], [-5.036, 2.916, 10.025], [-6.297, 3.636, 10.499], [-2.517, 1.454, 10.512], [0.0, 1.461, 10.502], [-1.262, 3.637, 10.512], [-3.773, 3.636, 10.509], [-5.036, 1.463, 10.511], [-1.259, 3.637, 11.608], [-2.516, 1.454, 11.616], [0.003, 1.46, 11.606], [-3.772, 3.636, 11.614], [-5.039, 1.46, 11.615], [-6.298, 3.634, 11.618], [-0.828, 3.698, 13.928], [-6.318, 3.605, 14.022], [-0.835, 1.33, 14.462], [-2.713, 3.547, 14.711], [-4.572, 0.102, 14.752], [-5.974, 1.372, 15.392], [-0.18, 3.58, 15.906], [-1.789, 2.323, 15.955], [-3.364, 1.144, 16.144], [-4.946, 3.407, 16.526], [-6.599, 2.384, 17.028], [-0.674, 1.27, 17.242], [-2.305, 3.36, 17.641], [-3.905, 0.129, 17.846], [-5.551, 1.21, 18.215], [-7.043, 3.504, 18.58], [-1.225, 0.156, 18.852], [-2.845, 1.276, 19.113], [-4.401, 3.456, 19.555], [-6.022, 2.336, 19.816], [-0.204, 1.324, 20.088], [-1.696, 3.391, 20.453], [-3.342, 2.309, 20.822], [-4.941, 1.179, 21.026], [-6.573, 3.45, 21.427]]}}], "run_times": ["structure search with the learned potential PET-MAD, 2 runs (110 to 168 atoms): 777 to 1,101 s each on 16 vCPUs (AMD EPYC, Intel Xeon).", "r²SCAN relaxation in our DFT code, 2 runs (110 to 168 atoms): 178 to 237 s each on 16 vCPUs (AMD EPYC).", "r²SCAN single point in our DFT code, 2 runs (110 to 168 atoms): 229 to 318 s each on 16 vCPUs (AMD EPYC)."]}